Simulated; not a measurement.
{"formula": "ZnCrAsO6", "space_group": "P4_2nm", "property": "magnetic ordering temperature, exchange couplings and magnons", "method": {"name": "r²SCAN+U (U = 1 eV on Cr) fit to collinear orders' energies, with a classical Monte Carlo", "program": "The DFT code and UppASD 6.0.2", "known_error": "On oxides and fluorides with a U it was mostly too low, and came within a quarter of the measured ordering temperature for 7 of 9 in our first test but only 1 of 11 in a second, where it gave 0.1 to 2 times the measured one, and it was far too high for a ferromagnetic iodide."}, "notes": ["The couplings are from the energies of collinear orders, with the relaxed crystal held. 14 runs were made, in cells of up to 36 atoms. The k-meshes have 50 to 100 points.", "The magnons are from linear spin-wave theory without anisotropy.", "The Curie–Weiss temperature is much rougher than an ordering temperature, and can have the wrong sign where couplings compete.", "A coupling's neighbours are the number of such pairs that an atom of its first site has, on average.", "With the same couplings, quantum spins S would have mean-field and Curie–Weiss temperatures (S + 1)/S times as large as these classical ones.", "With a U the couplings and magnons may still be too strong. Classical spins order too low, which can hide that in the temperature.", "The remaining notes are on the crystal's structure and ground state.", "r²SCAN+U can choose the wrong magnetic order, or give one to a crystal that really has none."], "values": {"curie_temperature_K": 69, "mean_field_temperature_K": 87, "curie_weiss_temperature_K": 87, "model_keeps_the_order": true, "magnon_bandwidth_meV": 69, "spin_wave_stiffness_meV_Å2": 186, "exchange_stiffness_pJ_per_m": 0.87, "mean_spins_with_what_they_induce_μB": {"Cr": 1.0}, "chief_couplings": [{"pair": "Cr–Cr", "distance_Å": 4.42, "neighbours": 4, "J_meV": 2.86}, {"pair": "Cr–Cr", "distance_Å": 5.4, "neighbours": 4, "J_meV": 1.42}, {"pair": "Cr–Cr", "distance_Å": 5.4, "neighbours": 4, "J_meV": 0.91}, {"pair": "Cr–Cr", "distance_Å": 6.26, "neighbours": 2, "J_meV": 0.81}]}, "structure": {"cell": {"a": 4.424, "c": 8.806}, "sites": [["Zn", "2a", 0, 0, 0], ["Cr", "2a", 0, 0, 0.3349], ["As", "2a", 0, 0, 0.6637], ["O", "4c", 0.1837, 0.1837, 0.4984], ["O", "4c", 0.2082, 0.2082, 0.8159], ["O", "4c", 0.2145, 0.2145, 0.1725]], "relaxed_in": "r²SCAN+U (U = 1 eV on Cr)", "starting_structure": "a calculated one from the Alexandria database"}, "ground_state": {"method": "r²SCAN+U", "program": "dft", "energy_above_hull_meV_per_atom": 147, "magnetic_order": "ferromagnetic"}, "notes_on_the_results": {"notes": ["They are fitted to E = −Σ J e·e over pairs of unit vectors, so a positive J favours parallel spins. There are 5 couplings, out to 8.8 Å, which take in those of longer bonds. Of the couplings, 1 is too small to tell from none, and taken as none. The fit has no separate term for 3 bonds within that reach, the shortest at 6.26 Å, so their couplings are either missing or taken in by others. The fit misses the energies by 0.22 meV per spin, where those energies span 17 meV per spin. So large a misfit could hide weak couplings that matter, so the results are rough.", "All of one atom's couplings add up to: Cr +22.4 meV.", "In the model this order is stable against every small turn, so no spiral, canting or other order lies lower.", "The remaining notes are on the crystal's structure and ground state.", "In our tests on oxides of tetravalent or pentavalent Cr, so narrow a gap in r²SCAN with a U was typically a quarter of HSE06's. So it may be several times too narrow, though the only one that we could set against measurement was too wide."]}, "run_times": {"this_property": ["r²SCAN+U single point, 2 runs (18 atoms, 100 k-points, spin-polarised): 21 to 34 s each on 4 vCPUs (AMD EPYC).", "r²SCAN+U single point, 12 runs (36 atoms, spin-polarised): from 16 s (50 k-points) to 35 s (60 k-points) on 16 vCPUs (AMD EPYC), summing to 4.6 min.", "UppASD, classical Heisenberg Monte Carlo temperature scan with the model's ground state and spin waves (2 spins and 14 couplings per cell, supercells of some thousands of spins): 18 s on 16 vCPUs (AMD EPYC).", "Together these used 82 vCPU-minutes."]}}